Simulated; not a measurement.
{"formula": "Ir2ZnB2", "space_group": "I4/mmm", "property": "relaxed structure and formation energy", "method": {"name": "r²SCAN", "program": "our DFT code", "known_error": "On alloys and other crystals with few anions or none in our tests, it missed measured formation enthalpies by 0.05 eV per atom and volumes by 1.5% on average."}, "notes": ["A learned potential took the relaxation's first steps, and DFT finished it. No distortion of lower symmetry was looked for, except any that an order of spins or orbitals brings, so the crystal may be unstable against one.", "The values with spin–orbit coupling rest on a further run, with no atom moved. All the others leave it out. In our tests on six compounds, our DFT code and VASP differed by 0.01 eV per atom on average in the coupling's effect on the formation energy.", "The hull is built from a list of measured and predicted phases of these elements, in the same method. Most of those were relaxed by a learned potential and then loosely by DFT, which in a few left the potential's cell as it was.", "In our tests the cohesive energies of 22 transition metals missed by 0.4 eV per atom on average, and a compound carries its elements' errors in proportion.", "The states at the Fermi level are averaged over about 0.1 eV.", "The formation energy is relative to fcc Ir, hcp Zn and α-rhombohedral B.", "Our list of phases has no other structure of this formula, so none was compared."], "structure": {"cell": {"a": 2.967, "c": 12.608}, "sites": [["Ir", "4e", 0, 0, 0.3729], ["Zn", "2a", 0, 0, 0], ["B", "4d", 0, 0.5, 0.25]], "relaxed_in": "r²SCAN", "before_relaxation": {"source": "a measured one from the Crystallography Open Database", "space_group": "I4/mmm", "cell": {"a": 2.963, "c": 12.621}, "sites": [["Ir", "4e", 0, 0, 0.3735], ["Zn", "2a", 0, 0, 0], ["B", "4d", 0, 0.5, 0.25]]}}, "values": {"formation_energy_eV_per_atom": -0.353, "energy_above_hull_meV_per_atom": 0, "cohesive_energy_eV_per_atom": 5.97, "band_gap_eV": 0.0, "states_at_fermi_level_per_eV_per_atom": 0.13, "unenhanced_sommerfeld_coefficient_mJ_per_K2_per_mol_of_atoms": 0.31, "density_g_per_cm3": 14.1, "volume_Å3_per_atom": 11.1, "magnetic_order": "none", "formation_energy_with_spin_orbit_eV_per_atom": -0.337, "band_gap_with_spin_orbit_eV": 0.0, "states_at_fermi_level_with_spin_orbit_per_eV_per_atom": 0.12, "dimensions_of_bonding": 3, "is_polar": false, "nearest_neighbours_Å": {"B–B": 2.1, "Ir–B": 2.15, "Ir–Zn": 2.64}, "neighbours": {"Ir": "4 B at 2.15 Å, 4 Zn at 2.64 Å and 4 Ir at 2.97 Å", "Zn": "8 Ir at 2.64 Å and 4 Zn at 2.97 Å [distorted cuboctahedron]", "B": "4 B at 2.10 Å and 4 Ir at 2.15 Å"}, "lowest_mixture_of_other_formulas": [{"formula": "Ir2Zn2B", "space_group": "Cmcm", "share_of_atoms": 0.5, "formation_energy_eV_per_atom": -0.334, "structure_is_from": "the Materials Project"}, {"formula": "IrB", "space_group": "Cmcm", "share_of_atoms": 0.4, "formation_energy_eV_per_atom": -0.26, "structure_is_by_analogy": true}, {"formula": "B", "share_of_atoms": 0.1}], "energy_above_that_mixture_meV_per_atom": -82}, "measured": ["Measured at an unlisted temperature: a = 2.963 Å and c = 12.621 Å (Petry and Jung, Journal of Alloys and Compounds, 1992; COD 1510722). The relaxed volume is 0.2% larger. In the measured cell, the relaxed fractional coordinates put every atom within 0.01 Å of its measured place.", "Measured: volume 11.08 Å³/atom (diffraction)."], "notes_on_the_results": {"notes": ["The relaxed crystal is itself among the listed phases, one from the Materials Project, and the Materials Project or the COD lists a sample in its space group.", "No lower state came from starting with parallel spins.", "It has no gap, as the valence and conduction bands overlap, by at least 0.47 eV.", "With spin–orbit coupling it has no gap, as the valence and conduction bands overlap by at least 0.26 eV. Without it there is none, as they overlap by at least 0.47 eV. The two overlaps come from different k-points, so a change in them needn't all be the coupling's."]}, "run_times": {"relaxation_and_ground_state": ["Our DFT code, r²SCAN single point, 5 runs (5 atoms): from 3 s (576 k-points, light settings) to 9 s (576 k-points, spin-polarised, light settings) on 4 vCPUs (AMD EPYC), summing to 29 s.", "Our DFT code, r²SCAN relaxation (5 atoms, 675 k-points, 5 steps): 13 s on 4 vCPUs (AMD EPYC).", "Our DFT code, r²SCAN single point with band energies, 3 runs (5 atoms, 800 k-points): from 4 s (bands at 26 k-points) to 9 s (bands at 346 k-points) on 4 vCPUs (AMD EPYC), summing to 18 s.", "Our DFT code, r²SCAN single point with band energies (5 atoms, 800 k-points, bands at 1,068 k-points): 9 s on 16 vCPUs (AMD EPYC).", "Our DFT code, r²SCAN single point with density of states (5 atoms, 512 k-points, 4,096-point k-mesh for the density of states): 7 s on 4 vCPUs (AMD EPYC).", "Our DFT code, r²SCAN+SOC single point with density of states (5 atoms, 512 k-points, 4,096-point k-mesh for the density of states): 32 s on 16 vCPUs (AMD EPYC).", "Our DFT code, r²SCAN+SOC single point with band energies (5 atoms, 512 k-points, bands at 12 k-points): 25 s on 4 vCPUs (Intel Xeon).", "Together these used 17 vCPU-minutes."]}}